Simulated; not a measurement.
{"formula": "LiN3·H2O", "space_group": "P6_3/mcm", "property": "band gap", "method": {"name": "HSE06, without phonons or spin–orbit coupling, but for the values that name the coupling", "program": "dft"}, "notes": ["The remaining notes are on the crystal's structure and ground state.", "r²SCAN makes azides too stable beside N₂. So an azide can seem stable though the real one would release energy by giving off N₂."], "structure": {"cell": {"a": 9.173, "c": 5.496}, "sites": [["Li", "2b", 0, 0, 0], ["Li", "4d", "1/3", "2/3", 0], ["O", "6g", 0.1782, 0, 0.25], ["N", "6g", 0.5952, 0, 0.25], ["N", "12j", 0.1475, 0.671, 0.25], ["H", "12j", 0.0987, 0.2908, 0.25]], "relaxed_in": "r²SCAN", "starting_structure": "a measured one from the Crystallography Open Database"}, "values": {"band_gap_eV": 5.01, "gap_type": "direct", "valence_top_at": "Γ", "conduction_bottom_at": "Γ", "least_direct_gap_eV": 5.01, "band_gap_with_spin_orbit_eV": 5.01}, "ground_state": {"method": "r²SCAN", "program": "dft", "energy_above_hull_meV_per_atom": 230, "band_gap_eV": 4.14, "magnetic_order": "none"}, "notes_on_the_results": {"notes": ["Spin–orbit coupling doesn't change the gap in r²SCAN on this structure, and so is taken not to change HSE06's."], "on_the_method": {"known_error": "In our tests on crystals other than halides to which it gave 4 to 6 eV, HSE06 missed 14 measured band gaps by 0.4 eV on average, nearly always too narrow, and 28 edges of absorption by as much, either way."}}, "run_times": {"this_property": ["HSE06 single point with band energies (42 atoms, 16 k-points, bands at 2 k-points): 36 s on 16 vCPUs (AMD EPYC).", "r²SCAN+SOC single point with band energies (42 atoms, 45 k-points, with a search for the band edges over many further k-points): 19 s on 16 vCPUs (AMD EPYC).", "Together these used 15 vCPU-minutes.", "Of these, the runs added for a study of the band edges with spin–orbit coupling (methods run: r²SCAN+SOC) used 5.1 vCPU-minutes.", "A calculation may also rest on runs that weren't added for it."]}}